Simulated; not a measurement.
{"formula": "SrCa2Se3", "space_group": "P-3m1", "property": "point defect", "of": {"defect": "N on Se's site", "site": ["Se", "2d", "1/3", "2/3", 0.8217]}, "method": {"name": "r²SCAN+rVV10 supercell at one k-point, searched from several starting structures in PBEsol, corrected for its size, and set against HSE06's band edges", "program": "VASP 6.6.1, with our DFT code for the band edges and the permittivity, and pydefect 0.10.1 for the correction", "known_error": "Twenty-four acceptors' levels were 0.26 eV from measured ones on average, and mostly too deep; formation energies were 0.5 eV off for Schottky and Frenkel pairs, nearly all in halides, and a like calculation of neutral oxygen vacancies was 0.8 eV off."}, "notes": ["Charges from +3 to −1 were calculated, in a supercell of 54 atoms whose images lie 12.8 Å apart. There, at one mean-value k-point, away from Γ, VASP relaxed 22 defect structures with PBEsol, and then, with r²SCAN+rVV10, the best at each charge that the defect held. A relaxation stops, often at its first step in the second functional, once it is predicted to gain under 4 meV more in the first or 8 meV in the second, and that gain is counted. One that runs out of steps may have up to 50 meV left. The size correction (after Kumagai and Oba) uses a static permittivity of 10.6 to 10.7 by axis. Of two sites it is on the one that is lowest at a charge of −1, by 0.00 eV in PBEsol. Its other charges were started only there, and on another site its levels may differ.", "N₂ is taken as no richer than at 1000 K and 1 bar, and all else is at 0 K.", "The remaining notes are on the crystal's structure and ground state.", "The gap in r²SCAN+rVV10 is typically 20 to 30% too narrow, by our tests."], "structure": {"cell": {"a": 4.255, "c": 10.437}, "sites": [["Sr", "1a", 0, 0, 0], ["Ca", "2d", "1/3", "2/3", 0.3388], ["Se", "1b", 0, 0, 0.5], ["Se", "2d", "1/3", "2/3", 0.8217]], "relaxed_in": "r²SCAN+rVV10", "starting_structure": "a calculated one from the Open Quantum Materials Database"}, "values": {"host_band_gap_eV": 2.97, "stable_charges": [2, 0, -1], "transition_levels": [{"charges": "+2/0", "above_valence_band_eV": 0.38, "below_conduction_band_eV": 2.59}, {"charges": "0/-1", "above_valence_band_eV": 1.05, "below_conduction_band_eV": 1.92}], "formation_energy_with_fermi_level_at_valence_band_top_eV": {"+3": 1.85, "+2": 1.42, "+1": 1.9, "0": 2.17, "-1": 3.21}, "formation_energy_with_fermi_level_in_mid_gap_eV": 1.73, "growth_for_these_energies": {"favours_the_defect": "most", "chemical_potentials_from_elements_at_0_K_eV": {"N": -1.03, "Se": -3.56}, "in_equilibrium_with": ["the phases into which the crystal would decompose, in its place", "N₂ gas at 1000 K and 1 bar", "solid CaSe from the Materials Project", "solid Ca₆N₂Se₃ (structure by analogy)"]}, "unpaired_electrons": {"+2": 1, "0": 1, "-1": 0}, "capture_of_a_carrier": {"charge_before": 0, "captures": "electron", "zero_phonon_line_eV": 1.92, "relaxation_energy_eV": 0.66, "mean_phonon_energy_meV": 22, "huang_rhys_factor": 30.6, "classical_barrier_to_nonradiative_capture_eV": 0.6, "emission_peak_if_radiative_eV": 1.26, "emission_width_at_300_K_eV": 0.45}}, "ground_state": {"method": "r²SCAN+rVV10", "program": "our DFT code", "energy_above_hull_meV_per_atom": 9, "magnetic_order": "none"}, "notes_on_the_results": {"notes": ["Aligned by the mean electrostatic potential, HSE06's valence-band top lies 0.30 eV below r²SCAN+rVV10's, and its conduction-band bottom 0.21 eV above r²SCAN+rVV10's, whose gap is 2.46 eV with the supercell's settings. Unless it is said below, a deep level stays put while those edges move, so its depth changes by that edge's shift.", "The level (+2/0) takes more than one electron at once (negative U), and there the charge +1 lies 0.11 eV higher.", "At a charge of −1, it has 3 Ca at 2.48 to 2.51 Å and 3 Sr at 2.83 Å, where Se had 3 Ca at 2.97 Å and 3 Sr at 3.08 Å. At a charge of 0, with one unpaired electron and 88% of the atoms' spin on one N, it has 3 Ca at 2.62 to 2.74 Å and 3 Sr at 2.91 to 3.03 Å, where Se had 3 Ca at 2.97 Å and 3 Sr at 3.08 Å. At a charge of +2, with one unpaired electron and 80% of the atoms' spin on one N, it has 1 Se at 1.86 Å and 2 Ca at 2.35 Å, where Se had 3 Ca at 2.97 Å and 3 Sr at 3.08 Å (of which 3 Sr are now 3.69 to 5.06 Å away and 1 Ca is now 3.98 Å away), and lies 2.2 Å off the site.", "These energies put the crystal 9 meV per atom above its competing phases of other formulas, which is within the functional's error, so it is taken as level with them, which narrows the chemical potentials' range or fixes them.", "At a charge of 0 the defect can capture an electron from the conduction-band bottom, which frees 1.92 eV. The atoms then move, by 3.3 amu^½ Å in mass-weighted distance, and give 0.66 eV to phonons, so the emission peaks at 1.26 eV. Of that relaxation, 0.19 eV is the correction for the cell's size, mostly for the ions' polarisation beyond it. The motion and its forces are only those within the cell. By the forces that set off that motion, the phonons' mean energy is 22 meV, and so the Huang–Rhys factor is 31. That makes the band 0.28 eV wide at half its height in the cold, and 0.45 eV at 300 K. The two states' parabolas cross 0.60 eV up, which is the classical barrier to capture without light. Any error in HSE06's gap passes into these energies. Stiff modes rule the phonons' mean energy, so the Huang–Rhys factor is a lower bound. In our tests in GaN, this method's emission peaks were 0.15 to 0.9 eV too low.", "At a charge of +2 it has moved so far that it is really an interstitial beside a vacancy. Only the nearest neighbours are listed, so longer bonds may be left out. HSE06 often makes so wide a gap too narrow, by a few tenths of an eV or, in the widest, by over 2 eV, so levels may lie further from one edge or both than is given, and one just inside the true gap may be missed. The edges' error also passes into the formation energies of charged states, and of those with a shallow or localised carrier."]}, "run_times": {"this_property": ["Our DFT code, r²SCAN single point, 2 runs (6 atoms): 6 s (81 k-points) and 8 s (243 k-points) on 4 vCPUs (AMD EPYC).", "Our DFT code, r²SCAN single point with band energies, 2 runs (6 atoms, 81 k-points): 7 s (bands at 11 k-points) and 13 s (bands at 58 k-points) on 4 vCPUs (AMD EPYC).", "Our DFT code, HSE06 single point with band energies (6 atoms, 81 k-points, bands at 1 k-point): 24 s on 16 vCPUs (AMD EPYC).", "Our DFT code, r²SCAN single point with band energies (6 atoms, 144 k-points, bands at 4 k-points): 8 s on 4 vCPUs (Intel Xeon).", "Our DFT code, r²SCAN DFPT Γ-point phonons, permittivity and Born charges with their ground state (6 atoms, 81 k-points, further k-points of its own for the field's response): 14 s on 16 vCPUs (AMD EPYC).", "pydefect, finite-size charge corrections, 26 runs: 1 to 3 s each on 4 vCPUs, summing to 53 s.", "Its runs, timed or not, include those on the perfect crystal, and any on an element, but not those behind its hull of competing phases."]}}